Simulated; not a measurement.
{"formula": "RbK2CeBr6", "space_group": "P2_1/c", "property": "electric field gradients and quadrupole couplings", "method": {"name": "r²SCAN+U (U = 1 eV on Ce)", "program": "dft", "known_error": "In our tests on 74 crystals, none a known magnet or with a U, 83 quadrupole couplings lay typically 10% from the measured ones, but small ones can be far off, and in four salts with nearly degenerate d orbitals Fe's Mössbauer splittings were mostly 1.6 to 3 times too large."}, "notes": ["The gradients are for atoms at rest. Vzz is the tensor's principal value of largest size. A coupling is the size of eQVzz/h, for the isotope's tabulated quadrupole moment Q (Stone, IAEA, INDC(NDS)-0833, 2021). A site's number counts its element's sites in the structure's order.", "Spin–orbit coupling is left out, which can move the gradients at and beside Ce. In our tests it moved some heavy elements' by next to nothing, and Bi's in Bi₂Se₃ by over half.", "The gradients are those of the magnetic state, whose order, uneven filling of the orbitals or slight distortion can give a site a gradient or an asymmetry that the structure's symmetry forbids. Where it makes a site's atoms differ, the largest is given. An NQR line leaves out the hyperfine field of that order, which would split it.", "The remaining notes are on the crystal's structure and ground state.", "In our tests on UO₂, CeO₂ and CeF₃, the gap in r²SCAN+U was about 1 to 3 eV too narrow (against the measured gaps in Chen and Kaltsoyannis, J. Phys. Chem. C 126, 11426, 2022; Lukens et al., Chemical Science, 2023; and Itoh et al., Journal of Luminescence, 2009).", "r²SCAN+U can choose the wrong magnetic order, or give one to a crystal that really has none."], "caution": "Some of these results are doubtful; see the notes after them.", "values": {"sites": {"Rb": {"Vzz_1e21_V_per_m2": -2.02, "asymmetry": 0.41, "isotope": "87Rb", "quadrupole_coupling_size_MHz": 6.51, "highest_NQR_line_MHz": 3.35}, "K": {"Vzz_1e21_V_per_m2": 1.1, "asymmetry": 0.65, "isotope": "39K", "quadrupole_coupling_size_MHz": 1.61, "highest_NQR_line_MHz": 0.859}, "Ce": {"Vzz_1e21_V_per_m2": null}, "Br1": {"Vzz_1e21_V_per_m2": 4.52, "asymmetry": 0.52, "Vzz_axis": "towards a neighbouring Ce", "isotope": "79Br", "quadrupole_coupling_size_MHz": 33.7, "highest_NQR_line_MHz": 17.6}, "Br2": {"Vzz_1e21_V_per_m2": 7.4, "asymmetry": 0.51, "Vzz_axis": "towards a neighbouring Ce", "isotope": "79Br", "quadrupole_coupling_size_MHz": 55.3, "highest_NQR_line_MHz": 28.8}, "Br3": {"Vzz_1e21_V_per_m2": 5.01, "asymmetry": 0.88, "Vzz_axis": "towards a neighbouring Ce", "isotope": "79Br", "quadrupole_coupling_size_MHz": 37.4, "highest_NQR_line_MHz": 21.0}}}, "structure": {"cell": {"a": 7.902, "b": 8.667, "c": 13.516, "beta": 122.45}, "sites": [["Rb", "2a", 0, 0, 0], ["K", "4e", 0.2025, 0.0798, 0.7326], ["Ce", "2d", 0.5, 0, 0.5], ["Br", "4e", 0.1433, 0.1686, 0.4472], ["Br", "4e", 0.2487, 0.7218, 0.4062], ["Br", "4e", 0.4186, 0.0808, 0.2683]], "relaxed_in": "r²SCAN+U (U = 1 eV on Ce)", "starting_structure": "a calculated one from the Alexandria database"}, "ground_state": {"method": "r²SCAN+U", "program": "dft", "energy_above_hull_meV_per_atom": 30, "magnetic_order": "ferromagnetic", "kind_of_order_is_decided_in_this_method": false}, "notes_on_the_results": {"notes": ["In 10²¹ V/m², Vzz comes out as +2.2 (asymmetry 0.36) at Ce. That isn't given as a value, since the f shell may be partly filled, and this calculation can't be relied on for which of its orbitals are filled.", "By Löwdin's projections, Br1's p orbital along the axis of Vzz holds 1.80 electrons, and the two across it 1.90 each on average; Br2's p orbital along the axis of Vzz holds 1.80 electrons, and the two across it 1.90 each on average; Br3's p orbital along the axis of Vzz holds 1.80 electrons, and the two across it 1.90 each on average. These counts move charge from anions to cations, so they compare only between sites with like neighbours, and to about 0.03 electron. In our tests an imbalance of under 0.2 electron followed the gradient poorly.", "Where the asymmetry is near 1, Vzz's sign and axis say little.", "The remaining notes are on the crystal's structure and ground state.", "The magnetic order is undecided, since the lowest states are too close to rank with confidence. The spins lie 7.9 Å or more apart and hardly couple, so they would be paramagnetic at all but the lowest temperatures.", "The electrons with a U may settle in several states, and this is the lowest that a search found in this cell."]}, "run_times": {"this_property": ["r²SCAN+U single point with electric field gradients (20 atoms, 60 k-points, spin-polarised): 41 s on 16 vCPUs (Intel Xeon).", "r²SCAN+U single point (20 atoms, 60 k-points, spin-polarised): 72 s on 16 vCPUs (Intel Xeon).", "Together these used 30 vCPU-minutes."]}}